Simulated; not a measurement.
{"step": "CH3CH2I* → CH2CH2I* + H*", "covered_by": "CH2CHCHCH2*, 2 in the cell, or 1.8 a nm²", "face": "Mo(110)", "about": "Part of a network of reactions for the thermal atomic layer deposition of Mo on itself. The slab was cut from the crystal at rev-vdW-DF2's lattice (a = 3.149 Å), and is 6.7 Å thick, with its lowest 50% of atoms held. In rev-vdW-DF2's tests of this slab with Cl, CO and an adatom, a finer k-mesh than the energies' moved an energy of adsorption by up to 0.03 eV (1.5%), a wider cell (where the site was the same) by 0.02 eV (0.8%), and more held layers by 0.02 eV (0.9%), where the percentages are of those energies' mean size. ", "method": "Plane-wave PAW DFT in our DFT code. rev-vdW-DF2 made the structures and vibrations, from starts that learned potentials proposed, and r²SCAN+rVV10, optB88-vdW and RPBE are single points on those structures. optB88-vdW is close kin to rev-vdW-DF2, so their agreement shows little. RPBE has no dispersion, so it binds large fragments too weakly, to the slab and to each other. A star marks what is adsorbed. Energies are electronic, with no zero-point energy unless they say so. PET-MAD ran with D3 dispersion. The slab is Mo64, with its lowest 32 atoms held, in a cell of 1.12 nm² by 25 Å, with a dipole correction. Its k-mesh is 2×2 shifted for structures and 3×3 for energies, which are extrapolated from a Gaussian smearing of 0.2 eV. Each energy had a search for lower electronic states. rev-vdW-DF2's also tested for a magnet, and the other methods have spin only where it found one. In a bond or a structure the slab's atoms are marked (s) and the layer's (l), and z is from the slab's highest atom under the layer alone. Atoms count as bonded within 1.22 times the sum of their covalent radii plus 0.1 Å, and hollows of different stacking aren't told apart. Wavenumbers are with the slab held still, so by the reduced mass the stretch of a bond to one of its atoms is too low, by up to about half where that atom is much the lighter. The layer is held still too, so the stretch of a heavy atom's bond to one of its light atoms can be several times too low. The layer's copies are spectators, and whatever the equation names is added to them. Every structure has that same count, which stay whole on the slab but are arranged anew, and its energy is taken against the layer alone, as its own search arranged it, which needn't be the lowest way. What is added can squeeze the spectators into the rest of a small cell, which can cost more than on a wide face at this coverage. Only a metal atom that is added, bare or in a complex, may bond to spectators, and not if one of its ligands is their like. Any other bond to one counts as another species, and so as another step. Whether such a layer would form, or last at a process's temperature, isn't tested here. Each reactant and product is at its lowest found, in a cell of its own with the whole layer.", "the_layer_alone_in_rev-vdW-DF2": {"copies_by_their_bonds": {"C to 2 Mo (×4); H to 1 Mo": 1, "C to 1 Mo; C to 2 Mo (×2); C to 3 Mo; H to 1 Mo (×2)": 1}}, "search": "The learned potential PET-MAD began 18 scans and 40 guesses with the bonds half made, tried tops in 64 further arrangements of the spectators, and refined the lowest. DFT tried 4 of its lowest paths, and a lower one may exist. Moves between sites, of the spectators too, are taken to be faster than the step.", "known_errors": ["Against 15 barriers of small molecules on Ru, Rh, Ir and NiAl, derived from measurements (three are those of functionals that match molecular beams, one of them RPBE), the mean absolute error was 0.41 eV (46% of the mean size) in rev-vdW-DF2, 0.50 (55%) in r²SCAN+rVV10, 0.35 (39%) in optB88-vdW and 0.16 (18%) in RPBE. On average rev-vdW-DF2 put the 7 from the gas 0.56 eV (77%) too low, the 5 splittings on the surface 0.29 eV (31%) too low and the 3 recombinations 0.28 eV (22%) too high. In rev-vdW-DF2, 29 differences between them of over 0.2 eV (0.87 on average) were 58% off, and 86% had the right sign. So rev-vdW-DF2 missed our pass mark (0.2 eV and 25%, with differences under 50% off and 85% right in sign). RPBE met it. Trends between faces are barely tested. No measured case had a halogen, a precursor or a large ligand, or was on Mo or a silicide.", "That check is of clean faces. Among spectators only two values were checked, water's binding among O on Ru and CO's barrier to burning among O on Rh (with 0.44 of a layer, against the measured 0.5), and the mean absolute error was 0.18 eV (20% of the mean size) in rev-vdW-DF2, 0.33 (37%) in r²SCAN+rVV10, 0.18 (21%) in optB88-vdW and 0.27 (30%) in RPBE. These are too few for a pass.", "A lower arrangement may exist. A fragment that is no step's reactant has seldom had such a start.", "Of 161 random states and tops on covered faces, a search twice as long from another seed found one lower by over 0.1 eV for 29 (18%), by 1.12 eV at most, and only a higher one for 25. It found one for 1 of the 2 that had none.", "In 14 random cases with no spin in the narrower cells, VASP's r²SCAN+rVV10 gave the saddles' heights over their two ends within 0.008 eV of this program's on average (1.0% of their mean size), and 0.04 eV at worst."], "outcome": "The top is a saddle that was converged on DFT's forces, with a negative curvature along its mode. DFT relaxations from its two sides gave the structures before and after it. Those could stop at 0.05 eV/Å, so either may be a shelf and no true minimum. The saddle's mode hardly changes the reacting C–H distance, so it's mainly another motion, such as a turn, a slide or an approach to the slab.", "top_above_the_reactants_eV": {"covered": {"rev-vdW-DF2": 0.12, "r²SCAN+rVV10": 0.07, "optB88-vdW": 0.13, "RPBE": 0.27, "range": "0.20 eV, 136% of their mean size (0.06 eV without RPBE)"}}, "top_above_the_free_molecule_eV": {"covered": {"rev-vdW-DF2": -1.11, "r²SCAN+rVV10": -1.3, "optB88-vdW": -1.13, "RPBE": -0.04, "range": "1.26 eV, 141% of their mean size (0.19 eV without RPBE)", "signs": "agree"}}, "top_above_the_products_eV": {"covered": {"rev-vdW-DF2": 0.66, "r²SCAN+rVV10": 0.78, "optB88-vdW": 0.52, "RPBE": 0.19, "range": "0.59 eV, 110% of their mean size (0.26 eV without RPBE)"}}, "reaction_energy_eV": {"covered": {"rev-vdW-DF2": -0.54, "r²SCAN+rVV10": -0.7, "optB88-vdW": -0.39, "RPBE": 0.08, "range": "0.78 eV, 182% of their mean size (0.31 eV without RPBE)", "signs": "differ, but only by RPBE's"}}, "rates": {"about": "By transition-state theory, at kT/h over the highest in free energy of the top and the two sides, with no tunnelling, diffusion or count of equivalent paths. Where two fragments meet, a constant is per site, and is to be multiplied by both coverages. The adsorbate's atoms vibrate harmonically on a rigid slab, with imaginary modes and those under 50 cm⁻¹ raised to that, which understates the entropy of what is loosely bound. They leave out the layer's own vibrations and the entropy of its arrangements.", "°C": [200, 300, 400], "forward": {"rev-vdW-DF2_zero_point_change_to_the_top_eV": -0.04, "rev-vdW-DF2_prefactor_over_the_top_at_300_°C_per_s": "6.8e+12", "log10_rate_constant_per_s": {"rev-vdW-DF2": [12.0, 12.1, 12.3], "r²SCAN+rVV10": [12.5, 12.6, 12.7], "optB88-vdW": [11.9, 12.1, 12.3], "RPBE": [10.4, 10.9, 11.2], "range": [2.1, 1.7, 1.5], "range_without_RPBE": [0.6, 0.5, 0.4]}}, "backward": {"rev-vdW-DF2_zero_point_change_to_the_top_eV": 0.13, "rev-vdW-DF2_prefactor_over_the_top_at_300_°C_per_s": "9.6e+13", "log10_rate_constant_per_s": {"rev-vdW-DF2": [5.6, 7.1, 8.1], "r²SCAN+rVV10": [4.3, 6.1, 7.3], "optB88-vdW": [7.1, 8.3, 9.2], "RPBE": [10.5, 11.2, 11.6], "range": [6.2, 5.1, 4.3], "range_without_RPBE": [2.8, 2.2, 1.9]}}, "from_the_gas": {"about": "Of an ideal gas that is trapped at every collision, and then either leaves or takes this step, on 15 sites a nm². It assumes a free way to where the path begins, which may be a ready hole in the layer, so the real chance may be orders of magnitude lower.", "collisions_per_site_and_s_at_10_Pa": [6500.0, 5900.0, 5400.0], "log10_chance_per_collision_if_the_way_in_is_free": {"rev-vdW-DF2": [0.0, 0.0, 0.0], "r²SCAN+rVV10": [0.0, 0.0, 0.0], "optB88-vdW": [0.0, 0.0, 0.0], "RPBE": [-2.9, -2.9, -2.8], "range": [2.9, 2.9, 2.8], "range_without_RPBE": [0.0, 0.0, 0.0]}}}, "in_rev-vdW-DF2": {"apart": {"CH3CH2I*": "I to 3 Mo", "CH2CH2I*": "C to 2 Mo; H to 1 Mo; I to 2 Mo", "H*": "H to 3 Mo"}, "along_the_path": {"before": {"eV_against_the_top_on_the_structures_mesh": -0.08, "parting_C1–H3_Å": 1.1, "bonded": "I to 3 Mo"}, "top": {"eV_against_the_top_on_the_structures_mesh": 0.0, "parting_C1–H3_Å": 1.12, "bonded": "I to 3 Mo"}, "after": {"eV_against_the_top_on_the_structures_mesh": -1.32, "parting_C1–H3_Å": 3.51, "bonded": "H to 3 Mo; I to 3 Mo"}}, "at_the_top": {"bonds_to_the_slab_Å": {"I8–Mo(s)": [2.79, 2.83, 3.17]}, "own_bonds_Å": {"C1–H2": 1.1, "C1–H3": 1.12, "C1–H4": 1.1, "C1–C5": 1.49, "C5–H6": 1.09, "C5–H7": 1.09, "C5–I8": 2.45}, "bader_charge_e": -0.33, "bader_charges_e": {"C1": -0.01, "H2": 0.01, "H3": -0.0, "H4": -0.02, "C5": -0.13, "H6": 0.01, "H7": 0.01, "I8": -0.21}, "work_function_eV": {"the_layer_alone": 3.86, "with_it": 3.51}, "wavenumbers_cm-1": "193i 45 50 64 72 107 118 197 293 615 850 880 994 1050 1159 1330 1396 1415 1419 2724 2917 2964 3009 3084", "to_the_nearest_spectators_Å": ["H4–H(l) 2.04", "I8–H(l) 3.78"], "structure_Å": "C1 0.00 0.00 3.18; H2 0.40 0.75 3.89; H3 -0.56 0.58 2.41; H4 0.85 -0.45 2.66; C5 -0.86 -1.02 3.85; H6 -1.49 -0.65 4.67; H7 -0.42 -1.99 4.06; I8 -2.61 -1.67 2.26; Mo(s) -4.35 -2.77 -0.14; Mo(s) -2.54 -0.18 -0.10; Mo(s) -1.53 -2.83 -0.08; H(l) 2.18 -2.00 2.51; H(l) -5.74 0.45 2.33"}}, "notes": ["The clean face's top is no saddle.", "Past the top further bonds part, to give C2H4* + H* + I*, so the path doesn't end at the equation's products."], "doubts": ["The barrier to getting through the layer from the gas has no estimate here, and may be what limits this step.", "Some of these results are doubtful; see the notes after them."], "notes_on_the_results": {"doubts": ["In rev-vdW-DF2 3 of 5 starts of CH2CH2I* didn't stay as they were. The lowest of those became C2H4* + I*, 1.58 eV below the given state, which may be short-lived."]}, "run_times": ["a search for a fragment's layers with the learned potential PET-MAD (114 atoms): 840 s on 16 vCPUs (AMD EPYC).", "anneals by molecular dynamics, and relaxations with a learned potential, and not DFT (84 atoms): 120 s on one shared H100.", "relaxations with a learned potential, and not DFT (84 atoms): 2 s on one shared H100.", "rev-vdW-DF2 relaxation of a slab in our DFT code, 4 runs (84 atoms): 75 to 103 s each on 16 vCPUs (AMD EPYC).", "rev-vdW-DF2 single point on a slab in our DFT code, with a search for lower electronic states, 3 runs (84 to 92 atoms): 36 to 421 s each on 16 vCPUs (AMD EPYC, Intel Xeon).", "a search for a fragment's poses with the learned potential PET-MAD (72 atoms): 280 s on 16 vCPUs (AMD EPYC).", "a search for a step's saddles with the learned potential PET-MAD, 2 runs (72 to 92 atoms): 618 to 2,213 s each on 16 vCPUs (AMD EPYC).", "a search for a fragment's poses among spectators with the learned potential PET-MAD (92 atoms): 319 s on 16 vCPUs (Intel Xeon).", "rev-vdW-DF2 search for a saddle and its ends in our DFT code, with the learned potential PET-MAD choosing the steps (92 atoms): 2,186 s on 16 vCPUs (AMD EPYC).", "r²SCAN+rVV10 single point on a slab in our DFT code, with a search for lower electronic states, 2 runs (84 to 92 atoms): 164 to 217 s each on 16 vCPUs (AMD EPYC).", "optB88-vdW single point on a slab in our DFT code, with a search for lower electronic states, 2 runs (84 to 92 atoms): 89 to 94 s each on 16 vCPUs (AMD EPYC).", "RPBE single point on a slab in our DFT code, with a search for lower electronic states, 2 runs (84 to 92 atoms): 46 to 123 s each on 16 vCPUs (AMD EPYC, Intel Xeon).", "rev-vdW-DF2 force constants of an adsorbate by finite differences in our DFT code, 2 runs (92 atoms): 496 to 905 s each on 16 vCPUs (Intel Xeon)."]}